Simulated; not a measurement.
{"formula": "Cs2(AsF6)Cl", "space_group": "R-3m", "property": "electric field gradients and quadrupole couplings", "method": {"name": "r²SCAN", "program": "dft", "known_error": "In our tests on 74 crystals, 83 quadrupole couplings of various elements lay typically 10% from the measured ones, and within 25% four times in five, though small ones can be far off."}, "notes": ["The gradients are for atoms at rest. Vzz is the tensor's principal value of largest size. A coupling is the size of eQVzz/h, for the isotope's tabulated quadrupole moment Q (Stone, IAEA, INDC(NDS)-0833, 2021). A site's number counts its element's sites in the structure's order.", "The remaining notes are on the crystal's structure and ground state.", "The gap of a halide in r²SCAN is typically 25 to 35% too narrow, by our tests."], "structure": {"cell": {"a": 5.392, "c": 54.613}, "sites": [["Cs", "6c", 0, 0, 0.1173], ["Cs", "6c", 0, 0, 0.284], ["As", "3a", 0, 0, 0], ["As", "3b", 0, 0, 0.5], ["Cl", "6c", 0, 0, 0.4166], ["F", "18h", 0.1516, 0.8484, 0.0185], ["F", "18h", 0.152, 0.848, 0.4816]], "relaxed_in": "r²SCAN", "starting_structure": "a calculated one from the Alexandria database"}, "values": {"sites": {"Cs1": {"Vzz_1e21_V_per_m2": 3.36, "asymmetry": 0.0, "isotope": "133Cs", "quadrupole_coupling_size_MHz": 0.279, "highest_NQR_line_MHz": 0.06}, "Cs2": {"Vzz_1e21_V_per_m2": 3.64, "asymmetry": 0.0, "isotope": "133Cs", "quadrupole_coupling_size_MHz": 0.302, "highest_NQR_line_MHz": 0.065}, "As1": {"Vzz_1e21_V_per_m2": -0.52, "asymmetry": 0.0, "isotope": "75As", "quadrupole_coupling_size_MHz": 3.89, "highest_NQR_line_MHz": 1.95}, "As2": {"Vzz_1e21_V_per_m2": -0.36, "asymmetry": 0.0, "isotope": "75As", "quadrupole_coupling_size_MHz": 2.72, "highest_NQR_line_MHz": 1.36}, "Cl": {"Vzz_1e21_V_per_m2": -1.66, "asymmetry": 0.0, "Vzz_axis": "along c", "isotope": "35Cl", "quadrupole_coupling_size_MHz": 3.28, "highest_NQR_line_MHz": 1.64}, "F1": {"Vzz_1e21_V_per_m2": 19.1, "asymmetry": 0.03}, "F2": {"Vzz_1e21_V_per_m2": 19.2, "asymmetry": 0.04}}}, "ground_state": {"method": "r²SCAN", "program": "dft", "energy_above_hull_meV_per_atom": 21, "magnetic_order": "none"}, "notes_on_the_results": {"notes": ["By Löwdin's projections, Cl's p orbital along the axis of Vzz holds 1.87 electrons, and the two across it 1.85 each on average. These counts move charge from anions to cations, so they compare only between sites with like neighbours, and to about 0.03 electron. In our tests an imbalance of under 0.2 electron followed the gradient poorly."]}, "run_times": {"this_property": ["r²SCAN single point with electric field gradients (20 atoms, 100 k-points): 31 s on 4 vCPUs (Intel Xeon).", "r²SCAN single point (20 atoms, 100 k-points): 37 s on 4 vCPUs (Intel Xeon).", "Together these used 4.5 vCPU-minutes."]}}